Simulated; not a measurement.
{"formula": "AlTi4Te8", "space_group": "F-43m", "property": "a calculation that gave no result", "of": {"calculation": "a fit to the energies of spin orders", "settings": {"transition": "Néel"}}, "method": {"name": "a fit to the energies of spin orders, for the crystal as relaxed in r²SCAN+rVV10", "program": "The DFT code for the ground state"}, "notes": ["The remaining notes are on the crystal's structure and ground state.", "r²SCAN+rVV10 can choose the wrong magnetic order, or give one to a crystal that really has none."], "caution": "The crystal's structure or ground state is in some doubt; see the notes after the results.", "structure": {"cell": {"a": 11.261}, "sites": [["Al", "4a", 0, 0, 0], ["Ti", "16e", 0.3917, 0.3917, 0.3917], ["Te", "16e", 0.1346, 0.1346, 0.1346], ["Te", "16e", 0.6304, 0.6304, 0.6304]], "relaxed_in": "r²SCAN+rVV10", "starting_structure": "a calculated one, made by putting other elements into a structure from the Materials Project or the Crystallography Open Database and relaxing it with the learned potential PET-OMat"}, "ground_state": {"method": "r²SCAN+rVV10", "program": "dft", "energy_above_hull_meV_per_atom": 7, "magnetic_order": "antiferromagnetic"}, "notes_on_the_results": {"notes": ["Like atoms have unlike moments in this crystal, so its orders don't differ by their spins' directions alone.", "The remaining notes are on the crystal's structure and ground state.", "In its magnetic order, a distortion strains the crystal by up to 0.2% and shifts atoms by up to 0.09 Å, which is averaged out in the structure that is given.", "Calculated moments can open a gap as narrow as this crystal's in one that is really a metal, as r²SCAN's do in TaSe₂, though a real gap may also be wider."]}}